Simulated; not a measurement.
{"formula": "Na4BiIn3S8", "space_group": "R-3m", "property": "effective masses", "method": {"name": "r²SCAN without spin–orbit coupling or phonons, as the bare bands' conductivity masses, averaged over each edge's carriers at 300 K", "program": "The DFT code and BoltzTraP2 26.3.1", "known_error": "In our tests against HSE06 with spin–orbit coupling, r²SCAN's mean masses were 8% off for the electrons of 12 semiconductors and 13% off for the holes of nine, which were mostly too light."}, "notes": ["A carrier's mass is the harmonic mean over directions.", "The distance to the next band is the least at one k-point, among the states within 0.1 eV of the edge.", "Spin–orbit coupling on its heavy atoms can change the masses markedly.", "The calculated cell is nearly 4 copies of a smaller one. That folds the bands, so the next band can be the same one, brought from another wavevector."], "caution": "The crystal's structure or ground state is in some doubt; see the notes after the results.", "values": {"electron_mass_mₑ": 0.46, "electron_masses_by_direction_mₑ": {"in the ab plane": 0.41, "along c": 0.58}, "electron_density_of_states_mass_mₑ": 0.75, "effective_density_of_conduction_states_at_300_K_per_cm3": 1.6e+19, "distance_to_the_next_conduction_band_eV": 0.0, "hole_mass_mₑ": 1.2, "hole_masses_by_direction_mₑ": {"in the ab plane": 0.87, "along c": 7.1}, "hole_density_of_states_mass_mₑ": 4.7, "effective_density_of_valence_states_at_300_K_per_cm3": 2.5e+20, "distance_to_the_next_valence_band_eV": 0.7}, "structure": {"cell": {"a": 7.765, "c": 20.01}, "sites": [["Na", "3a", 0, 0, 0], ["Na", "9e", 0.5, 0, 0], ["Bi", "3b", 0, 0, 0.5], ["In", "9d", 0.5, 0, 0.5], ["S", "6c", 0, 0, 0.2393], ["S", "18h", 0.1595, 0.8405, 0.0912]], "relaxed_in": "r²SCAN", "starting_structure": "a calculated one from the Alexandria database"}, "ground_state": {"method": "r²SCAN", "program": "dft", "energy_above_hull_meV_per_atom": 15, "magnetic_order": "none"}, "notes_on_the_results": {"notes": ["Two bands meet at the conduction bottom, to within 5 meV.", "The remaining notes are on the crystal's structure and ground state.", "Spin–orbit coupling narrows the gap in r²SCAN little, if at all. In our tests on such compounds of Pb, Bi or Po, that gap was typically 20 to 30% narrower than HSE06's, which may itself be too wide."]}, "run_times": {"this_property": ["r²SCAN single point with band energies, 3 runs (16 atoms, 3×3×3 k-mesh): from 7 s (bands at 1 k-point) to 18 s (bands at 24 k-points) on 4 vCPUs (Intel Xeon), summing to 36 s.", "r²SCAN single point with band energies, 4 runs (16 atoms, 3×3×3 k-mesh): from 9 s (bands at 147 k-points) to 19 s (bands at 320 k-points) on 16 vCPUs (AMD EPYC), summing to 53 s.", "BoltzTraP2, band interpolation and Boltzmann transport (16 atoms, 4 bands, 387 irreducible k-points): 12 s on 4 vCPUs (AMD EPYC).", "Together these used 17 vCPU-minutes."]}}